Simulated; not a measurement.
{"formula": "Sc2Rh5AlB2", "space_group": "P4/mbm", "property": "relaxed structure and formation energy", "method": {"name": "r²SCAN", "program": "dft", "known_error": "On alloys and other crystals with few anions or none in our tests, it missed measured formation enthalpies by 0.05 eV per atom and volumes by 1.5% on average. Its competing phases and elements may have used one too. Put on one zero, their energies agreed within 0.13 meV per atom in nine of ten, but about one magnetic run in fifty ended in another state."}, "notes": ["A learned potential took the relaxation's first steps, and DFT finished it. No distortion of lower symmetry was looked for, except any that an order of spins or orbitals brings, so the crystal may be unstable against one.", "The hull is built from a list of measured and predicted phases of these elements, in the same method. Most of those were relaxed by a learned potential and then loosely by DFT, which in a few left the potential's cell as it was.", "In our tests the cohesive energies of 22 transition metals missed by 0.4 eV per atom on average, and a compound carries its elements' errors in proportion.", "The states at the Fermi level are averaged over about 0.1 eV.", "A label such as Rh1 counts that element's sites, in the structure's order.", "Our list of phases has no other structure of this formula, so none was compared."], "structure": {"cell": {"a": 9.282, "c": 3.036}, "sites": [["Sc", "4g", 0.1751, 0.6751, 0], ["Rh", "2c", 0, 0.5, 0.5], ["Rh", "8j", 0.0707, 0.2163, 0.5], ["Al", "2a", 0, 0, 0], ["B", "4g", 0.3757, 0.8757, 0]], "relaxed_in": "r²SCAN", "before_relaxation": {"source": "a calculated one from the Materials Cloud three-dimensional crystals database, as copied in the data set Massive Atomic Diversity", "space_group": "P4/mbm", "cell": {"a": 9.227, "c": 3.017}, "sites": [["Sc", "4g", 0.1752, 0.6752, 0], ["Rh", "2c", 0, 0.5, 0.5], ["Rh", "8j", 0.0705, 0.2161, 0.5], ["Al", "2a", 0, 0, 0], ["B", "4g", 0.3756, 0.8756, 0]]}}, "values": {"formation_energy_eV_per_atom": -1.012, "energy_above_hull_meV_per_atom": 0, "cohesive_energy_eV_per_atom": 6.14, "band_gap_eV": 0.0, "states_at_fermi_level_per_eV_per_atom": 0.25, "unenhanced_sommerfeld_coefficient_mJ_per_K2_per_mol_of_atoms": 0.59, "density_g_per_cm3": 8.29, "volume_Å3_per_atom": 13.08, "magnetic_order": "none", "dimensions_of_bonding": 3, "is_polar": false, "nearest_neighbours_Å": {"Rh–B": 2.18, "Rh–Al": 2.6, "Sc–B": 2.63}, "neighbours": {"Sc": "3 B (1 at 2.63 and 2 at 2.82 Å), 10 Rh (2 at 2.75, 4 at 2.83 and 4 at 2.92 Å) and 2 Sc at 3.04 Å", "Rh1": "4 B at 2.23 Å, 6 Rh (4 at 2.71 and 2 at 3.04 Å) and 4 Sc at 2.75 Å", "Rh2": "2 B at 2.18 Å (88° apart), 2 Al at 2.60 Å, 6 Rh at 2.71 to 3.04 Å and 4 Sc (2 at 2.83 and 2 at 2.92 Å)", "Al": "8 Rh at 2.60 Å [cube]", "B": "6 Rh (4 at 2.18 and 2 at 2.23 Å) and 3 Sc (1 at 2.63 and 2 at 2.82 Å)"}, "shortest_distances_of_other_pairs_Å": {"Al–Al": 3.04, "Sc–Al": 3.43}, "lowest_mixture_of_other_formulas": [{"formula": "Sc3Rh5B2", "space_group": "P4/mbm", "share_of_atoms": 0.381, "formation_energy_eV_per_atom": -0.943, "structure_is_from": "the Materials Project"}, {"formula": "ScRh3B", "space_group": "Pm-3m", "share_of_atoms": 0.333, "formation_energy_eV_per_atom": -0.801, "structure_is_from": "the Materials Project"}, {"formula": "RhAl", "space_group": "Pm-3m", "share_of_atoms": 0.2, "formation_energy_eV_per_atom": -1.167, "structure_is_from": "the Materials Project"}, {"formula": "Sc2RhB6", "space_group": "Pbam", "share_of_atoms": 0.086, "formation_energy_eV_per_atom": -0.787, "structure_is_from": "the Materials Project"}], "energy_above_that_mixture_meV_per_atom": -85}, "notes_on_the_results": {"notes": ["The formation energy is relative to hcp Sc (ferromagnetic in r²SCAN, unlike the real metal; the moments lower it by about 40 meV per atom), fcc Rh, fcc Al and α-rhombohedral B.", "The relaxed crystal is itself among the listed phases, one from Alexandria.", "No lower state came from starting with parallel or opposed spins.", "It has no gap, as the valence and conduction bands overlap, by at least 0.43 eV."]}, "run_times": {"relaxation_and_ground_state": ["r²SCAN single point, 7 runs (20 atoms): from 14 s (126 k-points, light settings) to 26 s (126 k-points, spin-polarised, light settings) on 4 vCPUs (AMD EPYC), summing to 2.2 min.", "r²SCAN single point, 5 runs: from 12 s (20 atoms, 126 k-points, spin-polarised, light settings) to 69 s (40 atoms, 64 k-points, spin-polarised, light settings) on 16 vCPUs, summing to 2.7 min.", "r²SCAN relaxation, 2 runs (20 atoms, 4 steps): 13 s (144 k-points) and 19 s (352 k-points) on 16 vCPUs (AMD EPYC).", "r²SCAN single point with band energies, 4 runs (20 atoms, 162 k-points): from 12 s (bands at 34 k-points) to 51 s (bands at 316 k-points) on 16 vCPUs, summing to 1.7 min.", "Together these used 87 vCPU-minutes."]}}